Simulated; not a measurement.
{"formula": "CaGa4", "space_group": "I4/mmm", "property": "Seebeck coefficient against doping and temperature", "of": {"carriers": "holes"}, "method": {"name": "Boltzmann equation at a constant relaxation time, on HSE06's bands with spin–orbit coupling, as our own script fitted them to its levels and r²SCAN's", "program": "The DFT code and BoltzTraP2 26.3.1", "known_error": "In our tests on five undoped semimetals at 300 K, it had the wrong sign in two, and missed the measured coefficients by 8 to 79 μV/K, while it gave another, Fe₂VAl, a false gap of about 1 eV. In later tests with the DFT code on ScAs and WSi₂, whose bands overlap by over 1 eV, it had the right signs, and missed their small coefficients by up to 7 μV/K. Our only test on a doped crystal whose bands overlap by over 0.1 eV in r²SCAN was Cu₃SbSe₄, which is really a semiconductor, and there it missed measured coefficients by up to 370 μV/K."}, "notes": ["Each mass is that of one parabolic band with as many holes and the same conductivity or Seebeck coefficient. Those are of the holes alone, and count the undoped crystal's own among them.", "The values without an axis are for grains of all orientations side by side.", "While one sign of carrier conducts, the coefficient depends on how the relaxation time changes with energy, and not on its length. The second set of values has scattering in proportion to the density of states, which in doped crystals missed measurements by more, nearly always falling short, and sometimes had the wrong sign. Among undoped semimetals it had the measured sign in CoSi, NbP, NbAs, TaAs and ScAs, but on r²SCAN's bands not in Fe₂VAl.", "Doping only moves the Fermi level in the static crystal's bands, which is crude at 10²¹ per cm³. Phonon drag and polarons are left out, and whether the crystal can be so doped or so heated isn't calculated."], "caution": "Some of these results are doubtful; see the notes after them.", "values": {"seebeck_coefficient_microvolt_per_K": null}, "structure": {"cell": {"a": 4.321, "c": 10.627}, "sites": [["Ca", "2a", 0, 0, 0], ["Ga", "4d", 0, 0.5, 0.25], ["Ga", "4e", 0, 0, 0.385]], "relaxed_in": "r²SCAN", "starting_structure": "a calculated one from the Materials Project"}, "ground_state": {"method": "r²SCAN", "program": "dft", "energy_above_hull_meV_per_atom": 0, "magnetic_order": "none"}, "notes_on_the_results": {"notes": ["The fit to HSE06's levels misses by more than our check allows. The interpolation misses further points by about 50 meV and puts a band edge 41 meV beyond every calculated level, which is more than our check allows. So the figures are only a guide, and aren't counted as this crystal's values.", "The bands are r²SCAN's, corrected by a fit to HSE06's own levels at 85 k-points. Near the edges the fit misses a point that is left out of it by about 46 meV, on average.", "The bands have an overlap of 1.30 eV, against an overlap of 1.24 eV in r²SCAN with spin–orbit coupling. A narrow gap or an overlap can change much with the method, and these results with it.", "Within 0.3 eV of their top, the valence bands have maxima at a point near k = (0.08, 0.08, 0.94) (4 valleys) and at a point near k = (0, 0, 0.54) (2 valleys, 0.30 eV lower). Here k is in the reciprocal axes of the conventional cell. Near the valence band's top the fit misses one of HSE06's own levels by 41 meV, so a valley there may be only the fit's, and the holes' masses and coefficients may be well off. Near the conduction band's bottom the fit misses one of HSE06's own levels by 32 meV. Valleys with a barrier of under 15 meV between them count as one.", "BoltzTraP2 interpolated the bands from 801 k-points that symmetry leaves distinct, and misses further points in and around the overlap by about 50 meV.", "If the real crystal has a gap, even HSE06 may leave it too narrow or closed, since the structure was relaxed without one, which can move the bonds that set it.", "The undoped crystal's own electrons and holes change the coefficient by 10 μV/K or more up to 10²¹ per cm³ at 300 K, up to 10²¹ at 600 K and up to 10²¹ at 900 K, and the second set's often at heavier doping and lower temperature too. Those values hang on the overlap, and on giving electrons and holes the same relaxation time.", "The undoped values hang on the overlap, and the coefficient above all on the assumption that electrons and holes have the same relaxation time.", "The highest power factor is sought among the dopings of 10¹⁷ to 10²¹ per cm³ that give the coefficient the carriers' own sign, and leave the Fermi level within 0.5 eV of the overlap. At 300, 600 and 900 K its coefficient is under 100 μV/K in size, so the carriers' own conduction of heat would leave a poor thermoelectric."]}, "run_times": {"this_property": ["r²SCAN+SOC single point with band energies, 10 runs (5 atoms, 512 k-points): from 8 s (bands at 25 k-points) to 16 s (bands at 132 k-points) on 16 vCPUs (AMD EPYC), summing to 2.0 min.", "r²SCAN+SOC single point with band energies (5 atoms, 512 k-points, bands at 8 k-points): 16 s on 4 vCPUs (AMD EPYC).", "Gaussian-process model of a hybrid's correction to the bands, 5 runs: 1 to 2 s each on 4 vCPUs (AMD EPYC), summing to 7 s.", "HSE06+SOC single point with band energies, 4 runs (5 atoms, 75 k-points, light settings): from 35 s (bands at 17 k-points) to 42 s (bands at 22 k-points) on 16 vCPUs (AMD EPYC), summing to 2.6 min.", "BoltzTraP2, band interpolation and Boltzmann transport (5 atoms, 6 bands, 801 irreducible k-points): 26 s on 4 vCPUs (AMD EPYC).", "BoltzTraP2, band interpolation and search for valleys (5 atoms, 6 bands, 801 irreducible k-points): 22 s on 4 vCPUs (AMD EPYC).", "Together these used 78 vCPU-minutes."]}}